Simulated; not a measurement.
{"formula": "LiBS2O8", "space_group": "Pc", "property": "orbital make-up of the electronic states", "method": {"name": "r²SCAN, with Löwdin's projections of the states", "program": "our DFT code", "known_error": "In our tests on 61 crystals, our DFT code and VASP agreed within 0.05 eV on a centre and 1 point on a share nine times in ten, but another choice of orbitals often changes a share by 10 to 60% of itself, and typically moves a centre by 0.1 eV, or by 0.3 for an early metal's d and 0.7 for a metal's p."}, "notes": ["Our DFT code projects the states on free atoms' orbitals, made orthogonal by Löwdin's method, and our own script averages over energy, so counts and shares are approximate.", "A shell's centre is the mean energy of the middle 80% of its filled states, over all its element's atoms, and its marks are the means around their 10% and 90% points. Its count includes its share of the bonds, so a formally empty shell has one too.", "Energies are from the valence-band top, and states are counted down to −12 eV. A shell may have gaps between its marks, so its centre is a mean and needn't be a level. Weight in a distant band can pull a mark far out, and the centre too.", "The shares of the highest filled and the lowest empty state are means over any states that are degenerate with them. Those within 0.3 eV can differ, since a flatter band nearby can outweigh that state.", "The remaining notes are on the crystal's structure and ground state.", "The gap in r²SCAN is typically 20 to 30% too narrow, by our tests."], "caution": "Some of these results are doubtful; see the notes after them.", "structure": {"cell": {"a": 7.663, "b": 9.401, "c": 8.484, "beta": 92.72}, "sites": [["Li", "2a", 0, 0.1244, 0], ["Li", "2a", 0.4849, 0.3319, 0.8343], ["B", "2a", 0.4963, 0.1469, 0.3625], ["B", "2a", 0.9812, 0.3981, 0.4844], ["S", "2a", 0.3356, 0.3768, 0.4791], ["S", "2a", 0.4091, 0.0576, 0.0633], ["S", "2a", 0.8484, 0.1612, 0.345], ["S", "2a", 0.8825, 0.3887, 0.787], ["O", "2a", 0.1537, 0.4283, 0.4249], ["O", "2a", 0.2267, 0.0334, 0.0269], ["O", "2a", 0.337, 0.3234, 0.6378], ["O", "2a", 0.3569, 0.2535, 0.3618], ["O", "2a", 0.447, 0.0417, 0.241], ["O", "2a", 0.4553, 0.4888, 0.4472], ["O", "2a", 0.4813, 0.1877, 0.0062], ["O", "2a", 0.5162, 0.0706, 0.5121], ["O", "2a", 0.6611, 0.2197, 0.3347], ["O", "2a", 0.7122, 0.3375, 0.738], ["O", "2a", 0.8501, 0.0149, 0.3923], ["O", "2a", 0.8539, 0.4764, 0.3837], ["O", "2a", 0.9271, 0.1965, 0.2002], ["O", "2a", 0.9371, 0.2459, 0.4815], ["O", "2a", 0.9779, 0.4489, 0.647], ["O", "2a", 0.9967, 0.2917, 0.8718]], "relaxed_in": "r²SCAN", "starting_structure": "a calculated one from the Materials Project"}, "values": {"filled_shells": {"B 2p": {"electrons_per_atom": 1.1, "centre_eV": -7.53, "lower_mark_eV": -10.4, "upper_mark_eV": -3.3}, "S 3p": {"electrons_per_atom": 1.3, "centre_eV": -6.3, "lower_mark_eV": -9.6, "upper_mark_eV": -2.9}, "O 2p": {"electrons_per_atom": 4.9, "centre_eV": -2.88, "lower_mark_eV": -7.8, "upper_mark_eV": -0.3}}, "shares_within_0.3_eV_of_the_valence_band_top_percent": {"O 2p": 99, "the rest": 1}, "shares_within_0.3_eV_of_the_conduction_band_bottom_percent": {"O 2p": 8, "S 3p": 1, "B 2p": 1, "the rest": 90}, "shares_of_the_highest_filled_state_percent": {"O 2p": 99, "the rest": 1}, "shares_of_the_lowest_empty_state_percent": {"O 2p": 6, "S 3p": 1, "the rest": 93}}, "ground_state": {"method": "r²SCAN", "program": "our DFT code", "energy_above_hull_meV_per_atom": 0, "magnetic_order": "none"}, "notes_on_the_results": {"notes": ["What a shell has below the lowest energy that is counted, as in the 2s bands of N, O and F, is left out, so its count can be short. That limit may run through a band here, so the marks and centres of B 2p may depend on it.", "The rest of the states lies in shells that aren't named, such as most elements' outer s, or in no orbital, as between the atoms. At the conduction-band bottom it is so large that the named shells are a poor description. Most metals' empty p shells aren't projected on, so their neighbours' counts and shares take in part of that weight."]}, "run_times": {"this_property": ["Our DFT code, r²SCAN single point with density of states (48 atoms, 36 k-points, 336-point k-mesh for the density of states): 4.0 min on 16 vCPUs (AMD EPYC)."]}}